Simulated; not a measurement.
{"material": "amorphous SiO₂/largely crystalline HfO₂ with an oxide layer of 75% Lu and 25% Ca", "family": "dipole layers between amorphous silica and largely crystalline hafnia", "design": {"dopant": "Ca", "codopant": "Lu", "share": 75}, "added_cations_1e14_per_cm2": {"Ca": 1.81, "Lu": 5.44}, "method": "Learned potentials made this structure. NEP89 quenched the two films, and PET-MAD relaxed them, and then, with every mass set to 25 u, melted the middle of the stack at 5000 K, held it at 3200 K for 4.5 ps, cooled it to 1400 K in 9 ps and then to 100 K, and relaxed it. r²SCAN at 500 eV (PAW, Γ point, dipole correction) then relaxed it for up to 12 steps, towards 0.12 eV/Å. Atoms tagged 0 stayed where the potentials put them, and those tagged 2 moved as one body. The undoped stacks' and crystalline oxides' values were calculated beforehand in the DFT code, with the same PAW files. A threshold shift is the vacuum step of a blank, which is the same stack with a layer of HfO₂, less this stack's.", "check_against_measurements": "This method missed its check: for six elements, differences between mean shifts were 0.32 V off, where 0.25 was allowed and predicting no change gives 0.44. That supports a large change's direction, and not its size. The other quantities are unchecked. No measured shift was compared for Ca. No measured shift was compared for Lu.", "limits": "There is no silicon channel, gate metal or fixed charge, and the layer was put at the interface by hand. The potentials have no explicit long-range electrostatics. PET-MAD's energies favour large dipoles more than r²SCAN's do, so it probably exaggerates differences between layers. The slab's free faces can set its gap. The melt's height is fixed by an assumed volume for each oxide, which the added thickness mostly repeats.", "note": "This is one small glass. Its step scatters from glass to glass by 0.6 to 1.2 V, depending on the layer, so only the mean of many is a prediction. A state's shares are as the DFT code divides it among the atoms, and another division would give other shares.", "zero_of_the_shifts": "The blank only adds HfO₂ to HfO₂, which should shift nothing, yet its vacuum step lies 0.26 ± 0.05 V from that of the stack with no layer, for an unknown cause. So the zero of these shifts is unsure by about that much, and those from the blank were mostly more negative than the measured ones.", "threshold_shift_of_all_cells_V": {"mean": -0.442, "standard_error": 0.078, "cells": 128, "mean_from_the_stack_with_no_layer": -0.178}, "r2SCAN": {"vacuum_step_hafnia_less_silica_eV": -2.372, "slab_gap_eV": 3.617, "highest_filled_state_shares": {"Si": 0.03, "O": 0.91, "Hf": 0.0, "Ca": 0.0, "Lu": 0.06}, "lowest_empty_state_shares": {"Si": 0.0, "O": 0.39, "Hf": 0.61, "Ca": 0.0, "Lu": 0.0}, "threshold_shift_V": 1.131, "largest_force_left_eV_per_angstrom": 0.056, "dopants": {"Ca": {"effective_coordination_number": 5.2, "oxygen_bond_angstrom": 2.285, "share_of_its_oxygens_on_Si": 0.27, "share_of_its_oxygens_on_Hf": 0.91}, "Lu": {"effective_coordination_number": 5.03, "oxygen_bond_angstrom": 2.191, "share_of_its_oxygens_on_Si": 0.52, "share_of_its_oxygens_on_Hf": 0.59}}, "Si_O_Si_bridges": 39, "oxygens_on_one_Si": 18, "O_O_bonds": 0}, "structure_from_the_learned_potentials": {"cell_angstrom": [10.5, 10.5, 29.0], "elements": "Si Si O O O O Si Si O Si Si Si O O Si O O O O O Si Si Si O Si Si O O Si Si O Si O O O O O Si Si O O O O O O O O O O O Si O Si O O O Si O O O Si O O O O O O O O Si Si O O O O O Hf Hf Hf O O O Hf O O O O O Hf O Hf O Hf O O O O Hf O O Hf O Hf Hf Hf O O Hf Hf O Hf O O O O O Hf O O O O O Hf Hf Hf O Hf O Hf O O O O O O Hf O O O O O Hf O Hf Ca O Lu Lu Ca O O O Lu O O O Lu O O O Lu Lu O", "tags": "1110111010001000001010101001111100010000111001100100101001011110011001011121111112121222212121211222122211121122221211122121211222111122222211211111111111111111111", "positions_angstrom": [[1.836, 0.757, 12.044], [8.136, 1.022, 9.219], [1.905, 5.656, 9.463], [2.651, 1.291, 7.212], [1.532, 9.863, 12.861], [6.131, 0.485, 18.024], [1.731, 4.758, 12.454], [8.625, 1.405, 6.103], [8.944, 5.737, 16.542], [2.862, 2.906, 7.143], [1.826, 6.92, 8.495], [10.411, 3.842, 6.053], [1.696, 6.324, 12.048], [6.499, 3.457, 7.376], [7.624, 4.631, 7.42], [4.256, 3.054, 6.221], [7.015, 5.874, 6.596], [8.949, 10.359, 5.68], [4.268, 5.24, 10.539], [7.37, 8.236, 5.554], [8.494, 9.429, 11.234], [3.783, 0.12, 7.25], [2.981, 4.546, 9.905], [3.461, 9.398, 6.218], [7.988, 6.501, 15.414], [7.291, 8.768, 8.761], [8.755, 1.414, 7.746], [6.596, 6.05, 16.093], [10.045, 2.919, 12.116], [8.101, 3.94, 10.262], [8.748, 2.353, 12.824], [4.548, 0.651, 12.788], [2.096, 7.242, 5.349], [6.136, 8.044, 7.87], [7.091, 1.838, 5.616], [0.978, 6.04, 15.191], [9.135, 4.276, 6.966], [0.604, 6.722, 5.837], [6.324, 7.329, 6.407], [3.176, 3.6, 8.601], [9.742, 8.594, 11.898], [5.765, 1.482, 13.35], [7.586, 2.418, 9.881], [7.843, 4.937, 8.984], [9.776, 2.42, 5.471], [7.664, 8.332, 10.283], [1.317, 8.219, 9.252], [1.421, 3.504, 6.636], [3.222, 7.095, 7.672], [9.665, 3.676, 10.718], [3.409, 7.758, 6.194], [8.639, 8.682, 7.801], [7.064, 5.202, 13.027], [4.869, 7.239, 5.685], [3.53, 8.378, 10.957], [10.0, 7.893, 5.572], [8.78, 8.806, 6.153], [2.189, 0.104, 10.592], [7.026, 10.352, 9.008], [7.453, 4.719, 11.53], [2.532, 6.031, 14.867], [2.895, 4.89, 13.669], [2.21, 3.838, 11.203], [5.224, 0.85, 7.025], [3.758, 9.966, 8.711], [0.384, 4.035, 13.064], [0.554, 1.676, 11.941], [0.204, 5.249, 5.216], [0.657, 6.54, 7.454], [3.646, 9.867, 10.307], [5.748, 2.313, 6.504], [9.072, 0.19, 10.294], [3.114, 1.506, 12.707], [5.897, 2.442, 19.888], [7.912, 2.492, 23.779], [9.115, 9.041, 18.739], [7.443, 1.997, 14.295], [4.866, 4.401, 19.639], [5.349, 7.743, 19.65], [0.446, 10.048, 15.165], [8.405, 3.788, 18.694], [2.662, 5.996, 23.772], [10.376, 7.781, 19.588], [10.354, 2.495, 23.721], [3.182, 1.077, 18.847], [7.914, 5.99, 23.774], [2.655, 9.496, 23.776], [10.307, 7.747, 21.765], [9.058, 7.744, 23.351], [6.363, 5.883, 20.099], [6.472, 9.492, 22.251], [1.006, 5.949, 20.114], [9.059, 0.741, 23.353], [6.299, 9.508, 20.219], [7.585, 4.238, 21.962], [3.225, 3.83, 18.67], [6.449, 2.458, 16.092], [3.806, 0.743, 23.352], [5.058, 0.742, 21.767], [7.587, 0.739, 21.965], [10.086, 4.449, 19.639], [5.058, 7.741, 21.764], [3.806, 7.744, 23.348], [3.808, 4.244, 23.353], [2.204, 9.664, 18.34], [3.937, 9.158, 19.295], [8.671, 1.123, 17.756], [1.222, 5.996, 22.245], [10.107, 1.089, 16.196], [6.661, 7.68, 18.149], [6.472, 5.99, 22.25], [7.586, 7.743, 21.963], [5.058, 4.242, 21.768], [10.309, 0.743, 21.766], [1.009, 9.463, 20.147], [10.355, 5.996, 23.718], [7.451, 5.745, 18.076], [8.314, 0.255, 15.301], [1.153, 2.515, 16.282], [2.336, 7.747, 21.957], [2.337, 0.746, 21.96], [1.297, 7.801, 18.137], [6.471, 2.489, 22.252], [2.497, 9.356, 14.664], [1.219, 9.496, 22.246], [0.68, 2.62, 19.932], [4.974, 0.496, 19.621], [10.35, 9.496, 23.721], [1.222, 2.495, 22.248], [2.661, 2.496, 23.777], [5.96, 4.305, 17.969], [0.792, 0.606, 17.91], [3.975, 6.254, 19.321], [4.756, 0.134, 11.232], [5.097, 9.492, 23.719], [9.059, 4.24, 23.349], [5.103, 2.492, 23.725], [5.104, 5.996, 23.724], [7.907, 9.492, 23.784], [2.337, 4.245, 21.962], [0.675, 4.406, 17.93], [7.046, 2.356, 17.921], [10.308, 4.241, 21.763], [1.793, 2.473, 18.221], [5.234, 4.359, 15.564], [8.276, 6.026, 13.873], [4.078, 6.638, 12.051], [2.301, 5.89, 18.089], [9.807, 0.544, 19.629], [6.781, 3.931, 13.973], [3.355, 5.612, 16.191], [2.984, 7.46, 14.209], [9.184, 9.267, 14.013], [7.786, 9.957, 12.576], [9.162, 2.706, 15.437], [2.941, 9.526, 16.544], [7.664, 9.512, 17.291], [9.044, 6.221, 19.327], [4.158, 9.966, 13.833], [5.793, 6.168, 13.064], [10.44, 4.323, 15.796], [1.221, 8.261, 11.259], [8.236, 8.099, 15.547]]}, "structure_after_r2SCAN": {"cell_angstrom": [10.5, 10.5, 29.0], "elements": "Si Si O O O O Si Si O Si Si Si O O Si O O O O O Si Si Si O Si Si O O Si Si O Si O O O O O Si Si O O O O O O O O O O O Si O Si O O O Si O O O Si O O O O O O O O Si Si O O O O O Hf Hf Hf O O O Hf O O O O O Hf O Hf O Hf O O O O Hf O O Hf O Hf Hf Hf O O Hf Hf O Hf O O O O O Hf O O O O O Hf Hf Hf O Hf O Hf O O O O O O Hf O O O O O Hf O Hf Ca O Lu Lu Ca O O O Lu O O O Lu O O O Lu Lu O", "tags": "1110111010001000001010101001111100010000111001100100101001011110011001011121111112121222212121211222122211121122221211122121211222111122222211211111111111111111111", "positions_angstrom": [[1.813, 0.708, 12.018], [8.15, 1.005, 9.209], [1.921, 5.675, 9.49], [2.651, 1.291, 7.212], [1.49, 9.815, 12.824], [6.042, 0.243, 17.914], [1.769, 4.704, 12.465], [8.625, 1.405, 6.103], [8.99, 5.486, 16.479], [2.862, 2.906, 7.143], [1.826, 6.92, 8.495], [10.411, 3.842, 6.053], [1.692, 6.273, 12.108], [6.499, 3.457, 7.376], [7.624, 4.631, 7.42], [4.256, 3.054, 6.221], [7.015, 5.874, 6.596], [8.949, 10.359, 5.68], [4.28, 5.239, 10.549], [7.37, 8.236, 5.554], [8.497, 9.425, 11.212], [3.783, 0.12, 7.25], [2.995, 4.545, 9.905], [3.461, 9.398, 6.218], [8.023, 6.259, 15.385], [7.291, 8.768, 8.761], [8.755, 1.414, 7.746], [6.637, 5.764, 16.035], [10.064, 2.902, 12.077], [8.125, 3.926, 10.237], [8.769, 2.326, 12.767], [4.509, 0.566, 12.768], [2.096, 7.242, 5.349], [6.136, 8.044, 7.87], [7.091, 1.838, 5.616], [1.188, 5.822, 15.513], [9.135, 4.276, 6.966], [0.604, 6.722, 5.837], [6.324, 7.329, 6.407], [3.176, 3.6, 8.601], [9.711, 8.523, 11.855], [5.71, 1.394, 13.351], [7.625, 2.401, 9.879], [7.843, 4.937, 8.984], [9.776, 2.42, 5.471], [7.631, 8.335, 10.289], [1.314, 8.227, 9.238], [1.421, 3.504, 6.636], [3.222, 7.095, 7.672], [9.699, 3.707, 10.705], [3.409, 7.758, 6.194], [8.639, 8.682, 7.801], [7.068, 5.065, 13.008], [4.869, 7.239, 5.685], [3.515, 8.352, 10.948], [10.0, 7.893, 5.572], [8.78, 8.806, 6.153], [2.184, 0.083, 10.568], [7.026, 10.352, 9.008], [7.441, 4.664, 11.497], [2.668, 5.902, 14.918], [2.919, 4.782, 13.69], [2.236, 3.814, 11.198], [5.224, 0.85, 7.025], [3.758, 9.966, 8.711], [0.415, 3.978, 13.09], [0.568, 1.668, 11.882], [0.204, 5.249, 5.216], [0.657, 6.54, 7.454], [3.632, 9.841, 10.292], [5.748, 2.313, 6.504], [9.094, 0.163, 10.273], [3.083, 1.428, 12.725], [5.831, 2.171, 19.815], [7.812, 2.209, 23.677], [9.064, 8.755, 18.626], [7.467, 1.792, 14.185], [4.787, 4.138, 19.522], [5.258, 7.465, 19.537], [0.386, 9.783, 15.116], [8.344, 3.522, 18.626], [2.562, 5.714, 23.671], [10.33, 7.504, 19.475], [10.254, 2.212, 23.62], [3.105, 0.816, 18.803], [7.814, 5.708, 23.672], [2.555, 9.213, 23.675], [10.208, 7.464, 21.663], [8.958, 7.461, 23.25], [6.285, 5.611, 20.0], [6.372, 9.209, 22.15], [0.944, 5.672, 20.009], [8.959, 0.458, 23.252], [6.221, 9.231, 20.119], [7.485, 3.956, 21.86], [3.178, 3.563, 18.511], [6.479, 2.22, 15.997], [3.706, 0.46, 23.25], [4.958, 0.459, 21.665], [7.487, 0.456, 21.864], [10.038, 4.176, 19.538], [4.958, 7.458, 21.663], [3.706, 7.462, 23.247], [3.708, 3.961, 23.252], [2.143, 9.414, 18.255], [3.872, 8.895, 19.181], [8.601, 0.849, 17.693], [1.122, 5.714, 22.144], [10.053, 0.836, 16.144], [6.588, 7.41, 18.061], [6.372, 5.708, 22.149], [7.486, 7.46, 21.862], [4.958, 3.959, 21.667], [10.209, 0.46, 21.664], [0.929, 9.194, 20.058], [10.255, 5.713, 23.617], [7.404, 5.476, 18.008], [8.276, 0.028, 15.237], [1.149, 2.237, 16.175], [2.236, 7.464, 21.856], [2.237, 0.463, 21.859], [1.27, 7.553, 18.048], [6.371, 2.206, 22.15], [2.466, 9.234, 14.604], [1.119, 9.213, 22.145], [0.633, 2.35, 19.862], [4.907, 0.23, 19.52], [10.25, 9.213, 23.62], [1.123, 2.212, 22.147], [2.561, 2.213, 23.676], [5.908, 4.031, 17.882], [0.714, 0.355, 17.843], [3.89, 5.979, 19.206], [4.745, 0.104, 11.208], [4.997, 9.209, 23.618], [8.959, 3.957, 23.248], [5.003, 2.209, 23.624], [5.004, 5.713, 23.623], [7.807, 9.209, 23.683], [2.237, 3.962, 21.86], [0.611, 4.097, 17.832], [6.994, 2.095, 17.835], [10.209, 3.958, 21.662], [1.738, 2.204, 18.138], [5.256, 4.088, 15.491], [8.332, 5.842, 13.834], [4.133, 6.633, 12.061], [2.227, 5.615, 17.894], [9.735, 0.257, 19.54], [6.796, 3.762, 13.907], [3.605, 5.522, 16.167], [2.987, 7.341, 14.215], [9.139, 9.035, 13.976], [7.812, 9.968, 12.569], [9.142, 2.47, 15.392], [2.91, 9.449, 16.466], [7.576, 9.254, 17.214], [8.988, 5.95, 19.25], [4.13, 9.835, 13.765], [5.83, 6.076, 13.089], [10.464, 4.066, 15.65], [1.211, 8.185, 11.239], [8.21, 7.863, 15.531]]}, "run_times": ["melt and quench of 2 cells with the learned potential PET-MAD, 64 runs (163 atoms): 2,431 to 6,362 s each on 4 vCPUs (AMD EPYC, Intel Xeon).", "r²SCAN relaxation, 128 runs (163 atoms): 152 to 1,458 s each on 16 vCPUs (AMD EPYC, Intel Xeon).", "HSE06 single point, 4 runs (163 atoms): 861 to 1,273 s each on 16 vCPUs (AMD EPYC, Intel Xeon)."]}